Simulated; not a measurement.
{"formula": "MgPt6Sb", "space_group": "P4/mmm", "property": "electric field gradients and quadrupole couplings", "method": {"name": "r²SCAN", "program": "dft", "known_error": "These runs use's own PAW data, which differ from the ground state's."}, "notes": ["The gradients are for atoms at rest. Vzz is the tensor's principal value of largest size. A coupling is the size of eQVzz/h, for the isotope's tabulated quadrupole moment Q (Stone, IAEA, INDC(NDS)-0833, 2021). A site's number counts its element's sites in the structure's order.", "Spin–orbit coupling is left out, which can move the gradients at and beside Pt and Sb. In our tests it moved some heavy elements' by next to nothing, and Bi's in Bi₂Se₃ by over half."], "caution": "Some of these results are doubtful; see the notes after them.", "structure": {"cell": {"a": 5.619, "c": 4.003}, "sites": [["Mg", "1a", 0, 0, 0], ["Pt", "2f", 0, 0.5, 0], ["Pt", "4k", 0.2454, 0.2454, 0.5], ["Sb", "1c", 0.5, 0.5, 0]], "relaxed_in": "r²SCAN", "starting_structure": "a guess, made by putting other elements into another crystal's structure, and relaxing or resizing it with learned potentials"}, "values": {"sites": {"Mg": {"Vzz_1e21_V_per_m2": -0.19, "asymmetry": 0.0, "isotope": "25Mg", "quadrupole_coupling_size_MHz": 0.902, "highest_NQR_line_MHz": 0.27}, "Pt1": {"Vzz_1e21_V_per_m2": 18.5, "asymmetry": 0.48, "Vzz_axis": "at right angles to c (towards a neighbouring Sb)"}, "Pt2": {"Vzz_1e21_V_per_m2": -12.7, "asymmetry": 0.04, "Vzz_axis": "at right angles to c"}, "Sb": {"Vzz_1e21_V_per_m2": null}}}, "ground_state": {"method": "r²SCAN", "program": "dft", "energy_above_hull_meV_per_atom": 29, "magnetic_order": "none"}, "notes_on_the_results": {"notes": ["In 10²¹ V/m², Vzz comes out as −0.26 (asymmetry 0.00) at Sb. That isn't given as a value, since it changes much with the k-points.", "By Löwdin's projections in the DFT code, Pt1's d orbitals hold 9.10 electrons, and dxy + dx²−y² − (dxz + dyz)/2 − dz² is +0.05, with z along the axis of Vzz; Pt2's d orbitals hold 9.09 electrons, and dxy + dx²−y² − (dxz + dyz)/2 − dz² is +0.08, with z along the axis of Vzz. These counts move charge from anions to cations, so they compare only between sites with like neighbours, and to about 0.03 electron. A positive imbalance makes Vzz more positive, but uneven p orbitals, which aren't counted, often outweigh it.", "The gradient at Pt1 and Pt2 is what is left of large parts that cancel.", "At Mg, a coarser mesh of k-points may change the gradient by up to a quarter, or by 0.04 × 10²¹ V/m² where it is small.", "We haven't compared a gradient at Pt1 and Pt2 with measurement, so the known error doesn't cover it."]}, "run_times": {"this_property": ["r²SCAN single point with electric field gradients (8 atoms, 3,146 k-points): 48 s on 4 vCPUs (Intel Xeon).", "r²SCAN single point with electric field gradients on a coarser k-mesh as a check (8 atoms, 1,408 k-points): 45 s on 4 vCPUs (Intel Xeon).", "r²SCAN single point (8 atoms, 686 k-points): 41 s on 4 vCPUs (Intel Xeon).", "Together these used 8.9 vCPU-minutes."]}}